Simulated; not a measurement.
{"formula": "CsW2O6", "space_group": "I4_1/amd", "property": "a calculation that gave no result", "of": {"calculation": "magnetocrystalline anisotropy", "settings": {"functional": "r2SCAN", "self-consistent": false}}, "method": {"name": "magnetocrystalline anisotropy, for the crystal as relaxed in r²SCAN+U (U = 3 eV on W)", "program": "dft"}, "notes": ["The remaining notes are on the crystal's structure and ground state.", "r²SCAN+U can choose the wrong magnetic order, or give one to a crystal that really has none.", "With a U, an order of the d orbitals can distort a crystal far more than it really does."], "caution": "The crystal's structure or ground state is in some doubt; see the notes after the results.", "structure": {"origin_choice": 2, "cell": {"a": 7.339, "c": 10.262}, "sites": [["Cs", "4a", 0, 0.75, 0.125], ["W", "8d", 0, 0, 0.5], ["O", "8e", 0, 0.25, 0.1913], ["O", "16g", 0.3143, 0.5643, 0.875]], "relaxed_in": "r²SCAN+U (U = 3 eV on W)", "starting_structure": "a calculated one from the Materials Project"}, "ground_state": {"method": "r²SCAN+U", "program": "dft", "energy_above_hull_meV_per_atom": 9, "magnetic_order": "ferromagnetic"}, "notes_on_the_results": {"notes": ["The anisotropy is not settled, since the spins' response to spin–orbit coupling could not be solved.", "The remaining notes are on the crystal's structure and ground state.", "The crystal's relaxation began in space group Fd-3m with 18 atoms in the primitive cell, and didn't keep that symmetry.", "The lowest calculated mixture of competing phases rests on the fitted energy of W, with which that metal's compounds are usually off by 0.1 eV for each of its atoms, and seldom by over 0.3. Alloys and other metal-rich compounds of W are left out in r²SCAN+U, and one of them might lower the mixture.", "The crystal comes out as a metal with its U, which suits insulators: a U favours moments, and an order of charges or orbitals that would open a gap can be missed."]}, "run_times": {"this_calculation": ["r²SCAN single point with force-theorem magnetic anisotropy, stopped by an error (18 atoms, 5×5×5 k-mesh, spin-polarised): 33 s on 16 vCPUs (AMD EPYC)."]}}